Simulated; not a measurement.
{"what": "The passage of one Zn atom through monolayer 1H-MoSe₂ with two neighbouring empty Se columns.", "series": ["Metals through monolayer 1H-MoSe₂ with two neighbouring empty Se columns (the metal changes)", "Zn through openings in monolayer 1H-MoSe₂ (the opening changes)"], "method": "Plane-wave PAW DFT in our DFT code, with a smooth cutoff about 450 eV, Gaussian smearing of 0.01 eV, a dipole correction and a search for lower electronic states at each minimum and top. Structures, and every value that names no other method, are from r²SCAN+rVV10 on Γ alone, at its own lattice constant. The values of HSE06+rVV10, rev-vdW-DF2, RPBE are single points at those structures, and not their own minima or saddles. HSE06's rVV10 has our DFT code's own fitted damping. RPBE has no dispersion. Each value under energies includes the change that r²SCAN+rVV10 gave on a Γ-centred 3×3 k-mesh. The periodic cell is neutral, with one guest, and the sheet free-standing, with no substrate, metal film or field. Energies are static, with no zero-point or thermal terms, and with collinear spin and no spin–orbit coupling.", "search": "The learned potential PET-MAD-S 1.6 proposed the structures: it dropped the atom on up to ten spots of each face (or of one, where they're alike) and put it at 16 random places in the sheet, all within 3.1 Å of the defect's middle, and relaxed 9 ways through, of which 1 had its minima relaxed in DFT. The minima and tops given here were then relaxed in r²SCAN+rVV10, with every atom free and the cell fixed, the tops by a climbing elastic band. The atom was also dropped into the widest channel in r²SCAN+rVV10 itself. The path is the lowest over all those hops, which may be joined through copies by symmetry. Hops that looked far lower than the highest weren't climbed. No path was tried on which the atom stays behind in place of one of the sheet's, so a lower route may exist. The landings and the path were chosen on the coarser k-mesh. In choosing the deepest minimum, one more within 0.15 eV of the lowest was also compared on the finer one.", "lab_check": "The barriers are unchecked, as we found no measured one for a metal's passage through a known opening. Against related measurements, mostly on supported sheets or bulk crystals, r²SCAN+rVV10 missed two of our marks. Taking a top under the free atom's energy plus 0.3 eV as passable, it gave 4 of 5 reported outcomes (3 of them inferred with DFT's help), but not the only one that was blocked, Au at bilayer silica. For K on graphene it gave a binding 46% (0.46 eV) stronger, and a height just over 7% lower, than those on graphite, against marks of 25% and 7%. It met our marks on 6 bond lengths in graphene's holes (1.2% off on average; 4 are EXAFS fits of N-doped carbon powders) and on adatoms' sites and magnetism (5 of 6 right, but not Co's site).", "known_errors": "The search can miss a lower path or minimum. A second one, with other random starts and twice the effort, moved 5 of 58 random cases' barriers by over 0.1 eV: one down by 0.4 eV (53%), and four up by 8 to 14%. Another learned potential led DFT to a barrier over 0.1 eV lower in 2 of 27 (by 4 to 5%), and to such a deeper minimum in 1 of 28 (by 7% of its binding). Cells about twice as large moved 10 barriers by 0.05 eV on average (1.5% of their mean, but 45% of the smallest), and their binding energies by up to 7%, though the cases that depend most on the k-mesh weren't among them. In 4 cases VASP, on the same structures, differed by up to 0.02 eV in the barrier (at most 8%) and up to 0.13 eV in the binding energy (29% of that one).", "definitions": "A minimum counts if the guest has pulled none of the sheet's atoms from its place and lies within 3.9 Å of the defect's axis, or else only where no other was found. A landing is the lowest such one that an atom dropped from that side relaxed into, which can lie within the sheet, or at which the proposed paths stopped at over 2.2 Å from the middle on that side, if the way from there has the same top. A barrier is the path's top over that landing, so it leaves out the energy to get away again afterwards. The binding energy is the free atom's and the empty sheet's, less that of the deepest minimum that counts, which needn't lie on the path. A height is over the sheet's middle plane, as that lies about the atom. The solid metal is hcp Zn.", "empty_sheet": {"cell": "Mo27Se50", "unstrained_lattice_constant_A": 3.304, "faces_are_alike": true, "widest_straight_channel_radius_to_the_nuclei_A": 2.0, "cell_moment_muB": {"r²SCAN+rVV10": 0.0, "HSE06+rVV10": 0.0, "rev-vdW-DF2": 0.0, "RPBE": 0.0}, "highest_filled_and_lowest_empty_level_from_the_upper_vacuum_eV": {"r²SCAN+rVV10": [-5.41, -4.77], "HSE06+rVV10": [-5.7, -4.52]}, "about": "This is the lowest form that was found from starts near the plain cut. One whose atoms have hopped to other sites could be lower.", "largest_move_as_the_opening_relaxed_A": 1.86}, "free_atom_moment_muB": {"r²SCAN+rVV10": 0.0, "HSE06+rVV10": 0.0, "rev-vdW-DF2": 0.0, "RPBE": 0.0}, "outcome": "In r²SCAN+rVV10 the cell's moment is 0 μB at the upper landing and 2 at the top, so the barrier assumes that the spin changes freely on the way. In r²SCAN+rVV10 the opening holds the atom 1.6 eV more tightly than the perfect sheet does, so getting away costs more than passing.", "energies": {"barrier_from_above_eV": {"r²SCAN+rVV10": 0.42, "HSE06+rVV10": 0.3, "rev-vdW-DF2": 0.57, "RPBE": 0.64}, "binding_energy_eV": {"r²SCAN+rVV10": 1.82, "HSE06+rVV10": 1.91, "rev-vdW-DF2": 1.31, "RPBE": 0.72}, "top_over_the_free_atom_eV": {"r²SCAN+rVV10": -1.4, "HSE06+rVV10": -1.61, "rev-vdW-DF2": -0.74, "RPBE": -0.07}, "deepest_minimum_over_the_solid_metal_eV": {"r²SCAN+rVV10": -0.13}, "top_over_the_solid_metal_eV": {"r²SCAN+rVV10": 0.29}, "deepest_minimum_over_an_adatom_on_the_perfect_sheet_eV": {"r²SCAN+rVV10": -1.62, "HSE06+rVV10": -1.68, "rev-vdW-DF2": -1.16, "RPBE": -0.86}, "top_over_an_adatom_on_the_perfect_sheet_eV": {"r²SCAN+rVV10": -1.2, "HSE06+rVV10": -1.38, "rev-vdW-DF2": -0.59, "RPBE": -0.21}}, "agreement": {"barrier_from_above": "The 4 functionals span 0.34 eV (81% of r²SCAN+rVV10's value), and agree on the sign.", "binding_energy": "The 4 functionals span 1.19 eV (65% of r²SCAN+rVV10's value), and agree on the sign.", "top_over_the_free_atom": "The 4 functionals span 1.54 eV (110% of r²SCAN+rVV10's value), and agree on the sign."}, "rates": {"about": "log₁₀ of the passages a second of an atom at the upper landing, by Arrhenius's law with an assumed, and not calculated, attempt frequency of 10¹³ per second. It leaves out getting away on the far side, and the atom's leaving by easier ways.", "at_100_C": {"r²SCAN+rVV10": 7.3, "HSE06+rVV10": 8.9, "rev-vdW-DF2": 5.3, "RPBE": 4.4, "spread_in_decades": 4.6}, "at_400_C": {"r²SCAN+rVV10": 9.9, "HSE06+rVV10": 10.8, "rev-vdW-DF2": 8.7, "RPBE": 8.2, "spread_in_decades": 2.5}}, "landing_from_above": {"height_A": 1.23, "nearest_neighbours_A": {"Se": [2.44], "Mo": [2.46, 2.8, 2.86]}, "guest_hirshfeld_moment_muB": 0.0, "guest_bader_charge_e": 0.28, "largest_move_of_a_sheet_atom_A": 0.38, "cell_moment_muB": {"r²SCAN+rVV10": 0.0, "HSE06+rVV10": 0.0, "rev-vdW-DF2": 0.0, "RPBE": 0.0}, "highest_filled_and_lowest_empty_level_from_the_upper_vacuum_eV": {"r²SCAN+rVV10": [-5.26, -4.69], "HSE06+rVV10": [-5.52, -4.53]}}, "top_of_the_path": {"height_A": -0.0, "nearest_neighbours_A": {"Mo": [2.42, 2.54, 2.7]}, "guest_hirshfeld_moment_muB": 0.13, "guest_bader_charge_e": 0.23, "largest_move_of_a_sheet_atom_A": 0.51, "cell_moment_muB": {"r²SCAN+rVV10": 2.0, "HSE06+rVV10": 2.0, "rev-vdW-DF2": 0.0, "RPBE": 2.0}, "highest_filled_and_lowest_empty_level_from_the_upper_vacuum_eV": {"r²SCAN+rVV10": [-5.3, -4.85], "HSE06+rVV10": [-5.51, -4.7]}, "energy_of_bending_the_sheet_alone_eV": 0.58}, "path": {"about": "From above to below, in r²SCAN+rVV10, without the finer mesh. Energies count from the landing from above, and the images' include the smearing's entropy.", "steps": [{"minimum_eV": 0.0, "height_A": 1.23, "nearest_neighbours_A": {"Se": [2.44], "Mo": [2.46, 2.8, 2.86]}}, {"hop": "climbed", "top_eV": 0.44, "images_height_A": [1.23, 0.69, -0.0, -0.71, -1.22], "images_eV": [0.0, 0.3, 0.44, 0.25, 0.0], "images_cell_moment_muB": [0.0, 0.0, 2.0, 0.0, 0.0]}, {"minimum_eV": 0.0, "height_A": -1.23, "nearest_neighbours_A": {"Se": [2.44], "Mo": [2.46, 2.8, 2.86]}}], "crosses_this_far_from_the_axis_A": 3.0}, "structures": {"about": "Cartesian positions in Å, from r²SCAN+rVV10, of the guest and of 24 of the sheet's atoms about its way.", "cell": [[14.866, 8.583, 0.0], [-14.866, 8.583, 0.0], [0.0, 0.0, 17.0]], "empty": ["Mo 4.09 -3.28 0.00", "Mo 2.14 -0.85 0.00", "Se 3.93 -1.35 1.68", "Se 3.93 -1.35 -1.68", "Mo 5.65 -0.39 0.00", "Mo -0.38 -0.86 0.00", "Mo -2.23 2.57 0.00", "Se -2.41 4.35 1.70", "Se -2.41 4.35 -1.70", "Mo 0.11 2.32 0.00", "Se 0.83 0.56 1.72", "Se 0.83 0.56 -1.72", "Mo -0.78 5.26 0.00", "Se 0.81 4.11 1.64", "Se 0.81 4.11 -1.64", "Mo 4.16 2.47 0.00", "Se 5.73 1.48 1.66", "Se 5.73 1.48 -1.66", "Mo 2.55 5.16 0.00", "Se 4.18 4.30 1.67", "Se 4.18 4.30 -1.67", "Mo 0.88 -3.24 0.00", "Se -2.21 -1.35 1.67", "Se -2.21 -1.35 -1.67"], "landing_from_above": ["Zn 2.51 1.72 1.26", "Mo 4.07 -3.26 0.02", "Mo 2.08 -0.85 0.09", "Se 3.96 -1.33 1.71", "Se 3.87 -1.30 -1.62", "Mo 5.68 -0.37 -0.01", "Mo -0.45 -0.90 0.03", "Mo -2.28 2.58 0.02", "Se -2.44 4.37 1.72", "Se -2.41 4.36 -1.69", "Mo 0.03 2.29 0.09", "Se 0.54 0.44 1.93", "Se 0.76 0.54 -1.63", "Mo -0.78 5.25 0.02", "Se 0.81 4.12 1.69", "Se 0.81 4.04 -1.58", "Mo 4.39 2.56 -0.08", "Se 5.83 1.50 1.65", "Se 5.86 1.45 -1.74", "Mo 2.56 5.14 -0.01", "Se 4.24 4.34 1.66", "Se 4.21 4.38 -1.75", "Mo 0.86 -3.25 0.02", "Se -2.29 -1.40 1.68", "Se -2.24 -1.38 -1.68"], "top_of_the_path": ["Zn 2.38 1.80 0.00", "Mo 4.06 -3.26 0.00", "Mo 2.09 -0.88 0.00", "Se 3.92 -1.31 1.67", "Se 3.92 -1.31 -1.67", "Mo 5.68 -0.38 0.00", "Mo -0.45 -0.92 0.00", "Mo -2.38 2.61 0.00", "Se -2.47 4.39 1.71", "Se -2.47 4.39 -1.71", "Mo -0.11 2.31 0.00", "Se 0.68 0.52 1.73", "Se 0.68 0.52 -1.73", "Mo -0.83 5.26 0.00", "Se 0.73 4.07 1.64", "Se 0.73 4.07 -1.64", "Mo 4.65 2.62 0.00", "Se 5.94 1.44 1.74", "Se 5.94 1.44 -1.74", "Mo 2.53 5.07 0.00", "Se 4.23 4.38 1.72", "Se 4.23 4.38 -1.72", "Mo 0.85 -3.26 0.00", "Se -2.26 -1.39 1.68", "Se -2.26 -1.39 -1.68"]}, "run_times": ["relaxation with r²SCAN+rVV10 in our DFT code (3 atoms): 7 s on 8 vCPUs (AMD EPYC).", "starting structures, relaxed by the learned potential PET-MAD-S 1.6 (77 atoms): 75 s on 4 vCPUs (AMD EPYC).", "r²SCAN+rVV10 relaxations in our DFT code, with searches for lower electronic states, 25 runs (77 to 78 atoms): 185 to 1,369 s each on 16 vCPUs (AMD EPYC, Intel Xeon).", "a search for resting places and paths, by the learned potential PET-MAD-S 1.6 (78 atoms): 750 s on 8 vCPUs (AMD EPYC).", "r²SCAN+rVV10 climbing elastic band in our DFT code, with a search for lower electronic states at its top, 2 runs (78 atoms): 1,660 to 1,996 s each on 16 vCPUs (AMD EPYC, Intel Xeon).", "single points in our DFT code, with searches for lower electronic states, by r²SCAN+rVV10, rev-vdW-DF2, RPBE, 5 runs (1 to 78 atoms): 27 to 2,230 s each on 16 vCPUs (AMD EPYC, AMD EPYC 9755, Intel Xeon).", "HSE06+rVV10 single point in our DFT code, started from r²SCAN+rVV10's, with searches for lower electronic states, 2 runs (78 atoms): 55 to 58 s each on one H100.", "single points in our DFT code, with searches for lower electronic states, by r²SCAN+rVV10 (77 atoms): 285 s on 16 vCPUs (AMD EPYC).", "HSE06+rVV10 single point in our DFT code, started from r²SCAN+rVV10's, with searches for lower electronic states, 2 runs (1 to 77 atoms): 12 to 102 s each on one H200.", "r²SCAN+rVV10 relaxation of the solid metal in our DFT code (2 atoms): 20 s on 8 vCPUs (AMD EPYC)."]}